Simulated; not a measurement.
{"formula": "Bi2Te3", "space_group": "R-3m", "property": "relaxed structure and ground state", "method": {"name": "vdW-DF2", "program": "VASP 6.6.1", "in_general": "The crystal is relaxed with density functional theory in VASP, a plane-wave PAW code, using vdW-DF2, a nonlocal van der Waals functional, with spin. DFT starts from a learned potential's guess (PET-MAD or PET-OMat) where that lies near the starting structure, and from the starting structure too where the guess goes far. A few collinear magnetic orders are tried wherever a moment survives, and the relaxation keeps the starting symmetry unless such an order lowers it. All this is at 0 K, for perfectly ordered crystals, without zero-point energy, spin–orbit coupling or a Hubbard U. VASP gives the energies, forces and stresses, and our own optimiser moves the atoms and the cell, with the stress corrected for the finite cutoff.", "caveats": ["Spin–orbit coupling, which is left out, may narrow or close this gap. In our tests on 266 insulators with bismuth, pooled over methods from PBE and r²SCAN to hybrids and G₀W₀, it took 0.45 eV off the gap in the median, and up to 1.7."]}, "structure": {"cell": {"a": 4.615, "c": 32.841}, "sites": [["Bi", "6c", 0, 0, 0.3984], ["Te", "3a", 0, 0, 0], ["Te", "6c", 0, 0, 0.2153]], "relaxed_in": "vdW-DF2", "starting_structure": "a measured one from the Crystallography Open Database", "before_relaxation": {"space_group": "R-3m", "cell": {"a": 4.395, "c": 30.44}, "sites": [["Bi", "6c", 0, 0, 0.4005], ["Te", "3a", 0, 0, 0], ["Te", "6c", 0, 0, 0.2097]]}}, "values": {"volume_Å3_per_atom": 40.38, "density_g_per_cm3": 6.59, "formation_energy_eV_per_atom": -0.215, "band_gap_eV": 0.39, "least_direct_gap_eV": 0.39, "magnetic_order": "none"}, "measured": ["Measured at an unlisted temperature: a = 4.395 Å and c = 30.440 Å (Feutelais et al., Materials Research Bulletin, 1993; COD 9012064). The relaxed volume is 19.0% larger. In the measured cell, the relaxed fractional coordinates put every atom within 0.17 Å of its measured place."], "notes_on_the_results": {"notes": ["Relaxed Bi₂Te₃: space group R-3m, 5 atoms in the primitive cell, 40.38 Å³ per atom, 6.59 g/cm³", "Neighbours: Bi has 6 Te (3 at 3.18 and 3 at 3.42 Å) [BiTe₆ octahedron, angles 85 to 93°]. Te1 has 6 Bi at 3.42 Å. Te2 has 3 Bi at 3.18 Å.", "The strongest bonds, judged by their lengths, form layers, and the shortest contact between those is Te–Te at 4.16 Å.", "DFT ends in this structure both from the starting structure and from a learned potential's guess.", "Formation energy: −0.215 eV per atom, from rhombohedral Bi (space group R-3m) and trigonal Te (space group P3_121).", "Magnetism: no moments survive from a start with parallel spins.", "Band gap (vdW-DF2): 0.39 eV, direct, at Γ. Spin–orbit coupling, which is left out, may narrow or close this gap. In our tests on 266 insulators with bismuth, pooled over methods from PBE and r²SCAN to hybrids and G₀W₀, it took 0.45 eV off the gap in the median, and up to 1.7."]}, "run_times": {"this_calculation": ["VASP, vdW-DF2 single point, 2 runs (5 atoms, spin-polarised, light settings): 32 s (32 k-points) and 42 s (49 k-points) on 16 vCPUs.", "The learned potential PET-OMat, finite-difference Hessian to precondition DFT's relaxation, 4 runs (5 atoms): 7 to 8 s each on 4 vCPUs, summing to 31 s.", "VASP, vdW-DF2 relaxation, 4 runs (5 atoms): from 72 s (32 k-points, 3 steps) to 93 s (49 k-points, 6 steps) on 16 vCPUs (AMD EPYC), summing to 5.4 min.", "VASP, vdW-DF2 single point with band energies (5 atoms, 121 k-points, bands at 135 k-points): 94 s on 16 vCPUs (AMD EPYC).", "Together these used 2.2 vCPU-hours."]}}